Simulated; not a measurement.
{"formula": "Cs3In2Bi3", "space_group": "Cmcm", "property": "electric field gradients and quadrupole couplings", "method": {"name": "r²SCAN+rVV10", "program": "dft", "known_error": "In our tests on 74 crystals, 83 quadrupole couplings of various elements lay typically 10% from the measured ones, and within 25% four times in five, though small ones can be far off."}, "notes": ["The gradients are for atoms at rest. Vzz is the tensor's principal value of largest size. A coupling is the size of eQVzz/h, for the isotope's tabulated quadrupole moment Q (Stone, IAEA, INDC(NDS)-0833, 2021, and for Bi arXiv:2503.19488). A site's number counts its element's sites in the structure's order. The gradients are calculated with harder PAW data than usual, which can change the gradients at elements other than Bi by about a tenth.", "Spin–orbit coupling is left out, which can move the gradients at and beside In and Bi. In our tests it moved some heavy elements' by next to nothing, and Bi's in Bi₂Se₃ by over half."], "caution": "Some of these results are doubtful; see the notes after them.", "structure": {"cell": {"a": 5.042, "b": 15.078, "c": 17.325}, "sites": [["Cs", "4c", 0, 0.1335, 0.25], ["Cs", "8f", 0, 0.4386, 0.1094], ["In", "8f", 0, 0.2612, 0.5947], ["Bi", "4c", 0, 0.83, 0.25], ["Bi", "8f", 0, 0.14, 0.0432]], "relaxed_in": "r²SCAN+rVV10", "starting_structure": "a calculated one from the Alexandria database"}, "values": {"sites": {"Cs1": {"Vzz_1e21_V_per_m2": 6.28, "asymmetry": 0.96, "isotope": "133Cs", "quadrupole_coupling_size_MHz": 0.521, "highest_NQR_line_MHz": 0.101}, "Cs2": {"Vzz_1e21_V_per_m2": 7.6, "asymmetry": 0.07, "isotope": "133Cs", "quadrupole_coupling_size_MHz": 0.63, "highest_NQR_line_MHz": 0.135}, "In": {"Vzz_1e21_V_per_m2": 3.12, "asymmetry": 0.43, "isotope": "115In", "quadrupole_coupling_size_MHz": 58.2, "highest_NQR_line_MHz": 9.55}, "Bi1": {"Vzz_1e21_V_per_m2": -93.4, "asymmetry": 0.41, "Vzz_axis": "along a", "isotope": "209Bi", "quadrupole_coupling_size_MHz": 953, "highest_NQR_line_MHz": 157}, "Bi2": {"Vzz_1e21_V_per_m2": -34.6, "asymmetry": 0.31, "Vzz_axis": "at 45° to its shortest bond (to In)", "isotope": "209Bi", "quadrupole_coupling_size_MHz": 353, "highest_NQR_line_MHz": 58.4}}}, "ground_state": {"method": "r²SCAN+rVV10", "program": "dft", "energy_above_hull_meV_per_atom": 29, "magnetic_order": "none"}, "notes_on_the_results": {"notes": ["By Löwdin's projections, Bi1's p orbital along the axis of Vzz holds 1.44 electrons, and the two across it 1.06 each on average; Bi2's p orbital along the axis of Vzz holds 1.27 electrons, and the two across it 1.08 each on average. These counts move charge from anions to cations, so they compare only between sites with like neighbours, and to about 0.03 electron. In our tests such counts followed large changes of a gradient, but not always those of about 10%.", "At Cs1, Cs2 and In, a coarser mesh of k-points may change the gradient by up to a quarter, or by 0.04 × 10²¹ V/m² where it is small.", "Where the asymmetry is near 1, Vzz's sign and axis say little.", "The remaining notes are on the crystal's structure and ground state.", "The ground state's bands, in r²SCAN+rVV10, touch or overlap only slightly, and that functional can close a real gap."]}, "run_times": {"this_property": ["r²SCAN+rVV10 single point with electric field gradients, 2 runs (16 atoms, 800 eV cutoff): 98 s (180 k-points) and 2.9 min (324 k-points) on 16 vCPUs (Intel Xeon).", "r²SCAN+rVV10 single point (16 atoms, 180 k-points): 37 s on 16 vCPUs (Intel Xeon).", "Together these used 82 vCPU-minutes."]}}